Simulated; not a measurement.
{"formula": "Y3AgZn2", "space_group": "P4/mmm", "property": "relaxed structure and formation energy", "method": {"name": "r²SCAN", "program": "dft", "known_error": "On alloys and other crystals with few anions or none in our tests, it missed measured formation enthalpies by 0.05 eV per atom and volumes by 1.5% on average. Its competing phases and elements may have used any of our builds. Put on one zero, their energies agreed within 0.13 meV per atom in nine of ten, but about one magnetic run in fifty ended in another state."}, "notes": ["A learned potential took the relaxation's first steps, and DFT finished it. No distortion of lower symmetry was looked for, except any that an order of spins or orbitals brings, so the crystal may be unstable against one.", "The hull is built from a list of measured and predicted phases of these elements, in the same method. Most of those were relaxed by a learned potential and then loosely by DFT, which in a few left the potential's cell as it was.", "In our tests the cohesive energies of 22 transition metals missed by 0.4 eV per atom on average, and a compound carries its elements' errors in proportion.", "The states at the Fermi level are averaged over about 0.1 eV.", "A label such as Y1 counts that element's sites, in the structure's order.", "The formation energy is relative to hcp Y (ferromagnetic in r²SCAN, unlike the real metal; the moments lower that metal by about 40 meV per Y atom), fcc Ag and hcp Zn.", "Our list of phases has no other structure of this formula, so none was compared."], "values": {"formation_energy_eV_per_atom": -0.369, "energy_above_hull_meV_per_atom": 0, "cohesive_energy_eV_per_atom": 3.4, "band_gap_eV": 0.0, "states_at_fermi_level_per_eV_per_atom": 0.79, "unenhanced_sommerfeld_coefficient_mJ_per_K2_per_mol_of_atoms": 1.86, "density_g_per_cm3": 6.08, "volume_Å3_per_atom": 23.0, "magnetic_order": "none", "dimensions_of_bonding": 3, "is_polar": false, "nearest_neighbours_Å": {"Y–Zn": 3.07, "Y–Ag": 3.14}, "neighbours": {"Y1": "8 Zn at 3.07 Å and 6 Y (2 at 3.52 and 4 at 3.58 Å)", "Y2": "4 Zn at 3.10 Å, 4 Ag at 3.14 Å and 5 Y (1 at 3.52 and 4 at 3.58 Å)", "Ag": "8 Y at 3.14 Å and 4 Ag at 3.58 Å", "Zn": "8 Y (4 at 3.07 and 4 at 3.10 Å)"}, "shortest_distances_of_other_pairs_Å": {"Zn–Zn": 3.48, "Ag–Zn": 3.64}, "lowest_mixture_of_other_formulas": [{"formula": "Y5AgZn4", "space_group": "P4/mmm", "share_of_atoms": 0.714, "formation_energy_eV_per_atom": -0.375, "structure_is_from": "Alexandria"}, {"formula": "Y3Ag2Zn", "space_group": "P4/mmm", "share_of_atoms": 0.286, "formation_energy_eV_per_atom": -0.349, "structure_is_from": "Alexandria"}], "energy_above_that_mixture_meV_per_atom": -1}, "structure": {"cell": {"a": 3.581, "c": 10.758}, "sites": [["Y", "1a", 0, 0, 0], ["Y", "2g", 0, 0, 0.3276], ["Ag", "1d", 0.5, 0.5, 0.5], ["Zn", "2h", 0.5, 0.5, 0.1617]], "relaxed_in": "r²SCAN", "before_relaxation": {"source": "a calculated one from the Open Quantum Materials Database", "space_group": "P4/mmm", "cell": {"a": 3.596, "c": 10.772}, "sites": [["Y", "1a", 0, 0, 0], ["Y", "2g", 0, 0, 0.3265], ["Ag", "1d", 0.5, 0.5, 0.5], ["Zn", "2h", 0.5, 0.5, 0.1612]]}}, "notes_on_the_results": {"notes": ["The relaxed crystal is itself among the listed phases, one from OQMD.", "No lower state came from starting with parallel or opposed spins."]}, "run_times": {"relaxation_and_ground_state": ["The learned potential PET-MAD, first guess at the structure, which DFT may not use (6 atoms): 11 s on 4 vCPUs (AMD EPYC).", "r²SCAN single point, 12 runs: from 7 s (6 atoms, 256 k-points, light settings) to 23 s (12 atoms, 128 k-points, spin-polarised, light settings) on 4 vCPUs (Intel Xeon), summing to 3.1 min.", "r²SCAN relaxation (6 atoms, 288 k-points, 5 steps): 16 s on 4 vCPUs (Intel Xeon).", "r²SCAN single point with band energies (6 atoms, 324 k-points, bands at 170 k-points): 14 s on 4 vCPUs (Intel Xeon).", "Together these used 15 vCPU-minutes."]}}